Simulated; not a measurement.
{"formula": "Bi2O3", "space_group": "P6_3mc", "property": "elastic stiffness", "method": {"name": "r²SCAN, from the stresses under small strains with the atoms relaxed, at 0 K", "program": "dft", "known_error": "In our tests of r²SCAN on semiconductors and insulators without moments, the bulk modulus was typically 6% from the measured one (167 crystals), and the shear modulus 4%, mostly too high (57)."}, "notes": ["The values leave out spin–orbit coupling.", "The remaining notes are on the crystal's structure and ground state.", "A real form can lie above another if it is made at high pressure or temperature. DFT can also misrank two forms, as r²SCAN puts rutile above anatase, and hcp Co above bcc.", "The gap in r²SCAN is typically 20 to 30% too narrow, by our tests.", "With spin–orbit coupling a gap in r²SCAN is usually too narrow, so it needn't be nearer the real one than the gap without."], "caution": "Some of these results are doubtful; see the notes after them.", "values": {"bulk_modulus_GPa": null, "shear_modulus_GPa": null, "young_modulus_GPa": null, "poisson_ratio": null, "elastically_stable": null, "elastic_constants_GPa": null, "density_g_per_cm3": 10.1}, "measured": ["Measured on Bi2O3 (monoclinic, P21/c): density 9200 kg/m³.", "Measured on Bi2O3 (α (bismite), P21/c): density 9.371 g/cm³ (X-ray).", "Measured on Bi2O3 (α (bismite), P21/c): density 9.371 g/cm³ (298 K, X-ray density)."], "structure": {"cell": {"a": 7.692, "c": 5.952}, "sites": [["Bi", "2b", "1/3", "2/3", 0], ["Bi", "6c", 0.1748, 0.8252, 0.504], ["O", "6c", 0.1267, 0.8733, 0.1125], ["O", "6c", 0.4608, 0.5392, 0.7832]], "relaxed_in": "r²SCAN", "starting_structure": "a calculated one from the Materials Project"}, "ground_state": {"method": "r²SCAN", "program": "dft", "energy_above_hull_meV_per_atom": 52, "magnetic_order": "none"}, "notes_on_the_results": {"notes": ["A strain of about 1% moves atoms by up to 0.27 Å, and that cell ends about 3 meV per atom below the relaxed crystal. So the crystal is unstable, or only a small barrier keeps it from a lower structure, and there are no reliable elastic constants. Atoms of the site O2, counting that element's sites in the structure's order, move furthest, one of them roughly along [10−1], under the strain ε₁ = +0.2%, ε₂ = +0.8%, ε₄ = +0.8%, ε₅ = −1.3%, ε₆ = +0.9% (x along a and y in the plane of a and b).", "A linear fit to the stresses all the same gives, in GPa, C₁₁ = 118, C₁₂ = 30.8, C₁₃ = 39.0, C₃₃ = 146, C₄₄ = −14.3 (atoms relaxed under strains of about 1%, x along a and y in the plane of a and b). By those the crystal would be mechanically unstable. These numbers may be far off, and don't count as results.", "That fit includes the lower structure's stress, so its numbers aren't this crystal's.", "The remaining notes are on the crystal's structure and ground state.", "The crystal lies 52 meV per atom above another structure of this formula, a measured one (COD 1526458) in space group P2_1/c."]}, "run_times": {"this_property": ["r²SCAN relaxation in a fixed cell for the elastic constants, 4 runs (20 atoms, 80 k-points): from 18 s (6 steps) to 58 s (9 steps) on 16 vCPUs (AMD EPYC), summing to 2.5 min."]}}